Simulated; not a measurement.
{"defect": "Ti in place of Ga", "place": "0.5 Å into the amorphous InGaZnO₄ from interface 2, amorphous InGaZnO₄ over amorphous Al₂O₃", "stack": "amorphous Al₂O₃ on amorphous InGaZnO₄", "series": ["an impurity on one Ga site of amorphous InGaZnO₄ (at atom Ga9) in a stack of amorphous Al₂O₃ on amorphous InGaZnO₄, by its element"], "model": "The clean cell has 270 atoms and is 11.0 × 11.0 Å in the plane. It repeats 14 Å of amorphous InGaZnO₄ and 11 Å of amorphous Al₂O₃, with no vacuum. The periodic stack has 14 Å of amorphous InGaZnO₄ and 11 Å of amorphous Al₂O₃, with two abrupt interfaces and no hydrogen. Both glasses were melted and quenched together, with walls to keep their cations from mixing, on the learned potential NEP89, and then annealed on the learned potential PET-MAD, while a restraint kept the layers from polarising along the normal. This one was chosen from 8 that r²SCAN relaxed, by their energies, gaps, built-in fields and odd coordinations. r²SCAN aged it by keeping whichever of 630 local disturbances lowered it, and relaxed its atoms and its period at a fixed area. The disorder of so small a cell leaves a built-in field of about 0.4 V/nm in the amorphous InGaZnO₄, in r²SCAN. It is one model of many possible local structures.", "method": "Plane-wave PAW DFT in our DFT code, with waves that fade out about a cutoff of 510 eV and end at 561, the one k-point (¼, ¼, ¼) and 0.01 eV of Gaussian smearing. The meta-GGA r²SCAN and the screened hybrid HSE06 each relaxed all the atoms, at a fixed lattice. The learned potential PET-MAD, which knows no charge, relaxed 46 starts near this site and proposed 14 forms. Rough neutral single points, and then the relaxed states' orbitals, suggested which charges could be stable with the Fermi level between about -0.1 and 4.2 eV on HSE06's scale below. No charge past ±4 was tried, nor past ±2 in a cell that differs from the clean one only by an O atom or an added H. r²SCAN relaxed the likeliest forms, and some that were built by rule, with the charge +1 or 0. In each charge that it held, it also relaxed any new form among the lowest two that another learned potential found from those forms and 32 or more distortions. That search had two rounds, whose starts and forms are counted together, repeats included. The second had more and other distortions, and handed up to twice as many forms to r²SCAN. HSE06 relaxed the lowest of them and further starts, with the charge +1, 0 or −1. Each charge's lowest state was then solved again, in every functional, with a free spin and a search for lower electronic states. A charge counts only if it stays at the defect. Its periodic images are removed by this study's own solution of Komsa and Pasquarello's model, with a Gaussian charge and a fitted dipole between layers of calculated permittivity, lined up at the far atoms. As a check, HSE06 relaxed each state again in a cell of twice the area, without that search. A layer's band edges are calculated apart, in the same functional on a k-mesh, and lined up by the potential at its inner atoms. They are the bulk material's, and lack a thin layer's confinement, though a monolayer's are those of the lone sheet. A crystal's have r²SCAN's shift from spin–orbit coupling, which nothing else has, and a glass's lie in the tails of its bands. No energy has vibrations or temperature.", "known_errors": "Against 10 measured levels of dangling bonds at Si and SiC under SiO₂, HSE06 was 0.58 eV off on average (28% of the gap). That failed our check, as it did no better between like cases than predicting no change. On Si its +1/0 levels were on average 0.31 eV too low (28%), and its 0/−1 levels 0.13 eV too high (12%). On SiC those of a C adatom over a second-layer C, which may not be the measured centre, were 2.01 eV too high (62%). Against 46 measured levels of main-group defects in bulk crystals, placed in the middle of such stacks' channels, HSE06 gave a value for 43, and was 0.13 eV off on average (7% of the gap). That missed our marks, but beat predicting no change between like cases. Against 24 measured levels of transition metals placed likewise, HSE06 was 0.18 eV off on average (13% of the gap). That passed our check. Against 9 measured levels in insulators, which are less surely assigned, HSE06 gave a value for 7, and was 0.54 eV off on average (8% of the insulator's calculated gap), mostly too low. That missed our marks, but beat predicting no change between like cases. Against 36 measured valence offsets at insulators, HSE06 was 0.73 eV off on average (36% of their size), mostly too low. That missed our marks, but beat predicting no change between like cases. HSE06's isotropic hyperfine couplings were a median of 22% from 9 measured ones. That missed our marks, but beat predicting no change between like cases. This stack's HSE06 barrier for holes from amorphous InGaZnO₄ into amorphous Al₂O₃, as a mean over its interfaces, is 1.21 eV (127%) under one laboratory's measurement, and has the opposite sign, so which side's band edge is the higher is probably wrong here. A 4×4 k-mesh moved r²SCAN's formation energies of seven defects by up to 0.03 eV (about 1%) in a stack on Si that is 12 Å wide, and a Si vacancy's by 0.18 eV (about 5%) in one of 11 Å. The search for forms had one round unless the method says two, and it can miss a lower one, above all in a glass. After one round, a harder search put some charge over 0.1 eV lower in r²SCAN in 18 of 70 random defects, by 0.55 eV on average (19% of those formation energies) and up to 1.3. After two, a third round did so in 8 of 50 others, by 0.47 eV on average (23% of those formation energies) and up to 1.0. A state with fewer than two unpaired electrons had our DFT code's light search for lower electronic states, and its standard one lowered none of 180 such states. In 139 defects, VASP's r²SCAN levels on the same structures differed by 0.02 eV on average (0.8% of the first layer's HSE06 gap).", "notes": ["A level within about 1 eV of an edge of amorphous InGaZnO₄ may be that of a carrier which the glass traps by itself, beside the defect.", "In HSE06 the valence band of amorphous Al₂O₃ reaches into the gap of amorphous InGaZnO₄, to 0.13 eV, so a level or a Fermi level under that lies in that band.", "At a level outside the gap of amorphous InGaZnO₄, one of the two charges would in time give its carrier to those bands. It stays at the defect here, since this thin cell's gap is wider or its own atoms hold it."], "conventions": "Edges, levels and orbitals count from each functional's own valence edge of amorphous InGaZnO₄, where that layer comes nearest to the defect. A formation energy has the Fermi level there, and exchanges atoms with hcp Ti and α-Ga. A solid element has its r²SCAN structure, a dense k-mesh, and no spin unless it's Cr, Mn, Fe, Co or Ni. A hybrid's energy for a metal is a doubtful zero, as the program often warned there of an unstable state, and its search lowered Co and Ni by 0.1 to 0.3 eV an atom. Atoms keep their numbers in the clean stack. The near atoms' places count from the defect's centre, with z across the layers. Each is at its periodic image nearest that, so a bond may cross the cell's edge. An IAO charge is an atom's charge in our DFT code's intrinsic atomic orbitals. A distortion includes any shift of whole layers against each other, which so small a cell can exaggerate.", "the_site_in_the_clean_stack_in_HSE06": {"atoms": [{"atom": "Ga9", "bonds_angstrom": ["O 1.860", "O 1.880", "O 2.010", "O 2.024", "O 2.110"], "iao_charge": 1.07}]}, "band_edges_eV": {"HSE06": {"amorphous InGaZnO₄": {"valence": 0.0, "conduction": 2.62}, "amorphous Al₂O₃": {"valence": 0.13, "conduction": 5.56}}, "HISS": {"amorphous InGaZnO₄": {"valence": 0.0, "conduction": 3.55}, "amorphous Al₂O₃": {"valence": 0.06, "conduction": 6.57}}, "TASK": {"amorphous InGaZnO₄": {"valence": 0.0, "conduction": 2.47}, "amorphous Al₂O₃": {"valence": 0.02, "conduction": 6.14}}, "r²SCAN": {"amorphous InGaZnO₄": {"valence": 0.0, "conduction": 1.51}, "amorphous Al₂O₃": {"valence": 0.1, "conduction": 4.47}}}, "lowest held charges as the Fermi level rises through the gap of amorphous InGaZnO₄": {"HSE06": ["+1"], "HISS": ["+1"], "TASK": ["+1"], "r²SCAN": ["+1"]}, "charge_transition_levels": [{"charges": "+1/0", "eV": {"HSE06": 3.5, "HISS": 3.66, "TASK": 3.17}, "against amorphous InGaZnO₄": {"over the conduction edge": ["HSE06", "HISS", "TASK"]}, "in_HSE06": {"both_charges_can_be_the_lowest": true, "mass_weighted_distortion_angstrom_root_u": 8.7, "note": "The two charges differ in their bonds, so the distortion and any relaxation energy include that rebonding, which may have a barrier.", "from the edges of amorphous InGaZnO₄, eV": {"over_valence": 3.5, "under_conduction": -0.88}, "from the edges of amorphous Al₂O₃, eV": {"over_valence": 3.37, "under_conduction": 2.06}, "at the fixed atoms of charge 0": {"vertical_level_eV": 2.1, "relaxation_energy_eV": 1.4}, "eV in a cell of twice the area": 3.46}}], "charge_states": [{"charge": "+1", "formation_energy_eV": {"HSE06": -6.53, "HISS": -7.29, "r²SCAN": -5.63}, "in_HSE06": {"net_spin_moment_mu_B": 0, "atoms": [{"atom": "Ti271", "bonds_angstrom": {"O128": 1.808, "O93": 1.829, "O97": 1.877, "O89": 2.1, "O92": 2.182, "O96": 2.306}, "iao_charge": 1.56}, {"atom": "In22", "bonds_angstrom": {"O231": 2.052, "O203": 2.074, "O131": 2.133, "O64": 2.163, "O77": 2.212}, "iao_charge": 1.25, "iao_charge_in_the_clean_stack": 1.23}, {"atom": "O65", "bonds_angstrom": {"Ga19": 1.815, "Zn46": 1.946, "In35": 2.256}, "bond_angles_degrees": [99.2, 124.2, 135.9], "iao_charge": -0.99, "iao_charge_in_the_clean_stack": -0.95}, {"atom": "In37", "bonds_angstrom": {"O203": 2.063, "O261": 2.107, "O242": 2.118, "O68": 2.202, "O218": 2.446}, "iao_charge": 1.2, "iao_charge_in_the_clean_stack": 1.18}, {"atom": "O100", "bonds_angstrom": {"Ga15": 1.814, "Zn45": 2.014, "Zn57": 2.023}, "bond_angles_degrees": [98.7, 104.3, 140.9], "iao_charge": -1.06, "iao_charge_in_the_clean_stack": -1.0}, {"atom": "In39", "bonds_angstrom": {"O102": 2.063, "O70": 2.099, "O218": 2.102, "O261": 2.208, "O117": 2.229}, "iao_charge": 1.24, "iao_charge_in_the_clean_stack": 1.25}, {"atom": "O72", "bonds_angstrom": {"Ga1": 1.846, "Ga2": 1.887, "In21": 2.392}, "bond_angles_degrees": [110.7, 115.6, 116.9], "iao_charge": -0.8, "iao_charge_in_the_clean_stack": -0.8}, {"atom": "O97", "bonds_angstrom": {"Al170": 1.804, "Ti271": 1.877, "Al165": 2.003}, "bond_angles_degrees": [94.0, 121.1, 144.3], "iao_charge": -0.81, "iao_charge_in_the_clean_stack": -0.84}], "new_bonds_angstrom": {"In37–O218": 2.45, "In39–O117": 2.23, "O89–Ti271": 2.1, "O92–Ti271": 2.18, "O93–Ti271": 1.83, "O96–Ti271": 2.31, "O97–Ti271": 1.88, "O128–Ti271": 1.81, "Al165–O269": 2.06, "Al187–O249": 1.92}, "broken_bonds_angstrom": {"In22–O65": 3.11, "In37–O100": 2.91, "In39–O72": 3.23, "O97–Al187": 2.73, "Al162–O269": 2.57}, "largest_move_of_a_host_atom_angstrom": {"within 5 Å": 0.54, "beyond": 0.7}, "localised_orbitals": [{"eV": 4.69, "spin": "both", "filling": 0.0, "share_on_the_near_atoms": 0.75, "largest_shares": {"Ti271": 0.56}}, {"eV": 5.12, "spin": "both", "filling": 0.0, "share_on_the_near_atoms": 0.6, "largest_shares": {"Ti271": 0.44}}, {"eV": 5.2, "spin": "both", "filling": 0.0, "share_on_the_near_atoms": 0.71, "largest_shares": {"Ti271": 0.53}}], "included_correction_for_periodic_images_eV": 0.02, "near_atoms_angstrom": {"Ti271": [0.04, 0.08, -0.1], "O128": [0.86, -0.95, 1.14], "O93": [0.71, 1.61, 0.64], "O97": [1.0, 0.17, -1.71], "O92": [-0.7, -1.77, -0.99], "O89": [-1.59, 1.0, -1.04], "O96": [-2.06, -0.44, 0.69], "Al143": [-2.47, -1.0, -1.13], "Ga5": [-2.48, 1.75, 0.58], "Zn51": [2.84, -0.85, 1.18], "Al170": [2.81, 0.2, -1.72], "Zn45": [0.69, -0.86, 3.12], "Al187": [0.25, -2.37, -2.37], "Zn48": [0.25, 2.18, 2.54], "Ga19": [-2.29, -1.59, 2.08], "O252": [3.25, -1.17, -0.75], "O121": [-1.79, 1.96, 2.37], "Zn46": [-1.41, -3.48, 0.12], "Al165": [0.85, 0.51, -3.68], "O131": [-0.97, -1.77, 3.33], "O65": [-2.6, -3.32, 1.66], "O77": [0.68, -4.22, 2.18], "Ga15": [2.25, -3.42, 2.69], "O100": [1.96, -2.17, 3.98], "In22": [-0.56, -3.76, 3.95], "Zn57": [2.96, -0.89, 5.18], "O64": [-1.5, -2.74, 5.61], "In35": [-3.81, -4.75, 2.92], "O231": [-2.02, -5.2, 3.86], "O242": [1.57, -1.15, 6.66], "O203": [0.76, -4.51, 5.38], "In37": [1.78, -3.26, 6.67], "In21": [0.59, 4.56, 6.22], "O68": [3.82, -3.99, 6.29], "O261": [0.21, -3.27, 8.07], "O218": [2.72, -2.66, 8.84], "O72": [2.03, 5.26, 8.0], "Ga1": [3.75, -5.5, 7.39], "O70": [-0.24, -1.86, 10.24], "In39": [1.17, -3.4, 10.06], "Ga2": [1.82, 4.33, 9.63], "O102": [1.56, -5.26, 10.85], "O117": [1.9, -2.61, 12.01]}}, "change of HSE06's formation energy in a cell of twice the area, eV": 0.02, "higher_forms_without_the_electronic_search": {"r²SCAN": [{"eV_higher": 0.09, "net_spin_moment_mu_B": 0, "new_bonds_angstrom": {"In39–O117": 2.24, "O89–Ti271": 2.12, "O92–Ti271": 2.16, "O93–Ti271": 1.83, "O96–Ti271": 2.2, "O97–Ti271": 1.98, "O128–Ti271": 1.81, "Al165–O269": 2.07}, "broken_bonds_angstrom": {"In22–O65": 2.97, "In37–O100": 2.65, "In39–O72": 3.17, "Al162–O269": 2.58}}, {"eV_higher": 0.27, "net_spin_moment_mu_B": 0, "new_bonds_angstrom": {"In39–O117": 2.29, "O92–Ti271": 2.01, "O93–Ti271": 1.88, "O97–Ti271": 2.09, "O128–Ti271": 1.82, "O139–Al141": 2.18, "Al162–O239": 2.01, "Al170–O222": 1.8, "Al187–O249": 1.86, "O252–Ti271": 1.88}, "broken_bonds_angstrom": {"In39–O72": 3.1, "Zn46–O92": 2.9, "O97–Al187": 2.9, "Al165–O222": 2.97, "Al170–O252": 2.77}}]}}, {"charge": "0", "formation_energy_eV": {"HSE06": -3.03, "HISS": -3.63}, "in_HSE06": {"net_spin_moment_mu_B": 1, "atoms": [{"atom": "Ti271", "bonds_angstrom": {"O128": 1.88, "O93": 1.951, "O92": 2.126, "O89": 2.177, "O97": 2.227, "O96": 2.263}, "iao_charge": 1.4}, {"atom": "In22", "bonds_angstrom": {"O231": 2.038, "O203": 2.088, "O131": 2.15, "O77": 2.191, "O64": 2.201}, "iao_charge": 1.24, "iao_charge_in_the_clean_stack": 1.23}, {"atom": "O65", "bonds_angstrom": {"Ga19": 1.817, "Zn46": 1.981, "In35": 2.297}, "bond_angles_degrees": [98.8, 122.7, 137.9], "iao_charge": -0.97, "iao_charge_in_the_clean_stack": -0.95}, {"atom": "In39", "bonds_angstrom": {"O218": 2.044, "O102": 2.056, "O70": 2.086, "O261": 2.227, "O117": 2.369}, "iao_charge": 1.24, "iao_charge_in_the_clean_stack": 1.25}, {"atom": "O72", "bonds_angstrom": {"Ga1": 1.839, "Ga2": 1.868, "In21": 2.393}, "bond_angles_degrees": [110.5, 115.9, 118.1], "iao_charge": -0.8, "iao_charge_in_the_clean_stack": -0.8}], "new_bonds_angstrom": {"In39–O117": 2.37, "O89–Ti271": 2.18, "O92–Ti271": 2.13, "O93–Ti271": 1.95, "O96–Ti271": 2.26, "O97–Ti271": 2.23, "O128–Ti271": 1.88}, "broken_bonds_angstrom": {"In22–O65": 2.75, "In39–O72": 3.11}, "largest_move_of_a_host_atom_angstrom": {"within 5 Å": 0.25, "beyond": 0.51}, "hirshfeld_spins": {"Ti271": 0.86}, "hyperfine_couplings_MHz": [{"atom": "Ti271", "isotope": "Ti-47", "isotropic": 24.0, "principal_values": [-1.2, 24.8, 48.4]}, {"atom": "Ga5", "isotope": "Ga-69", "isotropic": -13.7, "principal_values": [-15.5, -14.6, -11.0]}, {"atom": "O93", "isotope": "O-17", "isotropic": 3.2, "principal_values": [-4.5, 6.1, 8.1]}, {"atom": "O97", "isotope": "O-17", "isotropic": -2.8, "principal_values": [-6.3, -1.1, -0.9]}], "localised_orbitals": [{"eV": 2.54, "spin": "up", "filling": 1.0, "share_on_the_near_atoms": 0.97, "largest_shares": {"Ti271": 0.75}}], "included_correction_for_periodic_images_eV": 0.0, "near_atoms_angstrom": {"Ti271": [0.0, 0.0, 0.0], "O128": [0.9, -1.02, 1.3], "O93": [0.88, 1.6, 0.68], "O92": [-0.7, -1.75, -0.99], "O89": [-1.62, 0.99, -1.08], "O97": [1.09, -0.08, -1.94], "O96": [-2.11, -0.45, 0.7], "Al143": [-2.47, -0.99, -1.14], "Al187": [0.54, -1.88, -2.27], "Ga5": [-2.47, 1.72, 0.56], "Zn51": [2.8, -0.77, 1.18], "Zn48": [0.3, 2.14, 2.5], "Al170": [2.87, 0.3, -1.78], "Zn45": [0.69, -0.86, 3.21], "Ga19": [-2.32, -1.58, 2.09], "O121": [-1.76, 1.95, 2.36], "O252": [3.3, -1.08, -0.75], "Zn46": [-1.34, -3.44, 0.11], "O131": [-1.01, -1.7, 3.39], "O65": [-2.44, -3.37, 1.75], "O77": [0.68, -4.14, 2.12], "In22": [-0.67, -3.77, 3.81], "O64": [-1.5, -2.75, 5.58], "In35": [-3.83, -4.76, 2.93], "O231": [-2.09, -5.24, 3.91], "O203": [0.65, -4.56, 5.23], "In21": [0.58, 4.57, 6.21], "O261": [0.3, -3.23, 7.92], "O218": [2.79, -2.58, 8.97], "O72": [2.0, 5.25, 8.01], "Ga1": [3.7, -5.42, 7.39], "O70": [-0.21, -1.94, 10.2], "In39": [1.22, -3.44, 9.94], "Ga2": [1.81, 4.3, 9.6], "O102": [1.57, -5.28, 10.81], "O117": [1.91, -2.62, 12.05]}}, "change of HSE06's formation energy in a cell of twice the area, eV": -0.02}], "charges_tried_and_not_held": {"HSE06": {"−1": "an electron lay in the stack's own empty states, wholly or in part"}, "r²SCAN": {"0": "an electron lay in the stack's own empty states, wholly or in part"}}, "agreement_of_the_functionals": {"formation_energies_of_one_sign": "2 of 2"}, "run_times": ["r²SCAN relaxation in our DFT code, 7 runs (270 atoms): 71 to 461 s each on 16 vCPUs (AMD EPYC, AMD EPYC 9755, Intel Xeon).", "search of the defect's forms with the learned potential PET-MAD, 2 runs (270 atoms): 306 to 406 s each on 16 vCPUs (AMD EPYC, Intel Xeon).", "r²SCAN single point with a search for lower states in our DFT code, 2 runs (270 atoms): 135 to 221 s each on 16 vCPUs (AMD EPYC).", "r²SCAN rough single points on the proposed forms in our DFT code, 4 runs (270 atoms): 86 to 176 s each on 16 vCPUs (AMD EPYC, Intel Xeon).", "relaxations with a learned potential, and not DFT, 2 runs (270 atoms): 8 to 18 s each on one shared H100.", "r²SCAN relaxation in our DFT code, 4 runs (270 atoms): 13 to 18 s each on one H100.", "HSE06 relaxation in our DFT code (270 atoms): 19 s on one H200.", "HSE06 single point with a search for lower states in our DFT code (270 atoms): 35 s on one H200.", "HSE06 relaxation in our DFT code, 5 runs (270 to 540 atoms): 21 to 148 s each on one H100.", "HSE06 single point with a search for lower states in our DFT code, 3 runs (270 atoms): 37 to 62 s each on one H100.", "HISS single point with a search for lower states in our DFT code, 3 runs (270 atoms): 62 to 82 s each on one H100.", "TASK single point with a search for lower states in our DFT code, 2 runs (270 atoms): 19 to 24 s each on one H100.", "TASK single point with a search for lower states in our DFT code (270 atoms): 129 s on 16 vCPUs (AMD EPYC).", "HSE06 relaxation in our DFT code (540 atoms): 555 s on 60 vCPUs (Intel Xeon)."]}